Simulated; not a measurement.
{"formula": "BiPO4", "space_group": "I4_1/amd", "property": "refractive index and optical absorption", "method": {"name": "r²SCAN by independent particles, moved to HSE06's gap, without excitons, local fields, phonons or spin–orbit coupling", "program": "dft", "known_error": "In our tests on 54 crystals with direct gaps over 1.2 eV, it missed the refractive index measured below the gap by 3% on average, while Abbe numbers were about a quarter too high, and absorption near the edge was often only half the measured."}, "notes": ["Local fields, which are strong in a molecule or a molecular ion, would lower the index most along its bonds, and can halve the birefringence.", "The onsets share the error of HSE06's gap. In our tests on 56 compounds of Tl, Pb or Bi, HSE06 without spin–orbit coupling missed the measured gap by 0.5 eV on average, and was usually too wide.", "Coordinates of k are in the reciprocal axes of the conventional cell.", "The remaining notes are on the crystal's structure and ground state.", "With spin–orbit coupling a gap in r²SCAN is usually too narrow, so it needn't be nearer the real one than the gap without."], "caution": "Some of these results are doubtful; see the notes after them.", "values": {"refractive_index_at_long_wavelengths": 1.95, "electronic_permittivity": 3.8, "refractive_index_at_589_nm": 1.99, "refractive_index_at_589_nm_by_polarisation": {"across c": 1.95, "along c": 2.06}, "birefringence_at_long_wavelengths": 0.106, "birefringence_at_589_nm": 0.11, "abbe_number": 37, "onset_of_direct_absorption_at_1_per_μm_eV": 6.04, "onset_above_band_gap_eV": 0.14, "onset_of_direct_absorption_at_10_per_μm_eV": 6.05, "direct_absorption_at_589_nm_per_μm": 0, "efficiency_of_an_ideal_solar_cell_0.5_μm_thick_by_direct_absorption_percent": 0.0}, "structure": {"origin_choice": 2, "cell": {"a": 7.115, "c": 6.2}, "sites": [["Bi", "4a", 0, 0.75, 0.125], ["P", "4b", 0, 0.25, 0.375], ["O", "16h", 0, 0.0796, 0.2203]], "relaxed_in": "r²SCAN", "starting_structure": "a calculated one from the Alexandria database"}, "ground_state": {"method": "r²SCAN", "program": "dft", "energy_above_hull_meV_per_atom": 31, "magnetic_order": "none"}, "notes_on_the_results": {"notes": ["Every transition is moved up by 0.82 eV, which makes the least direct gap 6.04 eV, as in HSE06. The band gap in HSE06 is 5.89 eV, and without phonons nothing is absorbed between the two.", "The transition across r²SCAN's least direct gap, at a point near k = (0.43, 0.35, 0.5), is allowed: its Kane energy 2|p|²/m is 1.91 eV, as a mean over polarisations (0.71 across c and 4.3 along c).", "Up to 13 eV, the mean ε₂, smoothed by 0.1 eV, has peaks of 5.1 at 7.2 eV, 5.6 at 7.8 eV, 5.6 at 8.5 eV and 3.2 at 11.7 eV.", "Spin–orbit coupling, which is left out, narrows the least direct gap by 1.16 eV, and may move the onsets by as much.", "The remaining notes are on the crystal's structure and ground state.", "The crystal lies 31 meV per atom above another structure of this formula, one from the Materials Project in space group P2_1/c.", "Without spin–orbit coupling, a wide gap in r²SCAN of an oxide of Bi is typically within about 10% of the measured edge of absorption."]}, "run_times": {"this_property": ["HSE06 single point with band energies (12 atoms, 32 k-points, bands at 6 k-points): 13 s on 16 vCPUs (AMD EPYC).", "r²SCAN single point with independent-particle optics (12 atoms, 5×5×5 k-mesh, 79 bands, k·p interpolation between the k-points): 43 s on 4 vCPUs (Intel Xeon).", "r²SCAN single point with independent-particle optics (12 atoms, 5×5×5 k-mesh, 1 k-point for the optics, 23 empty bands): 13 s on 4 vCPUs (Intel Xeon).", "Together these used 7.2 vCPU-minutes."]}}